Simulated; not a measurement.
{"formula": "BiCuPtS3", "space_group": "P2_12_12_1", "property": "point defect", "of": {"defect": "Bi vacancy"}, "method": {"name": "HSE06 supercell at one k-point, with the atoms held where r²SCAN left them after a search in PBEsol, and corrected for its size", "program": "VASP 6.6.1, with our DFT code for the band gap and the permittivities, and pydefect 0.10.1 for the correction", "known_error": "This sort of defect wasn't checked systematically, but donors' levels deeper than 0.1 eV were 0.3 eV from measured ones on average, and anion vacancies' 0.5 eV."}, "notes": ["Charges from +1 to −3 were calculated, in a supercell of 96 atoms whose images lie 12.6 Å apart. There, at one mean-value k-point, away from Γ, VASP relaxed 35 defect structures with PBEsol, and then, with r²SCAN, the best at each charge that the defect held. A relaxation stops, often at its first step in the second functional, once it is predicted to gain under 4 meV more in the first or 8 meV in the second, and that gain is counted. One that runs out of steps may have up to 50 meV left. The size correction (after Kumagai and Oba) uses a static permittivity of 26 to 30 by axis.", "At a charge of −1 or above, the vacancy's holes can bond the anions around it in many ways. So further starting structures brought those anions together, or moved one towards the empty site. The most promising new structures, if any, were also relaxed in r²SCAN, and count where it finds them clearly lower. A still lower one isn't ruled out. This method has missed carriers that trap themselves on low-spin Co in its oxides, so it may miss one on Pt here, and a level near a band edge may in truth be deeper.", "Each charge's spin was chosen at a k-point that splits degenerate levels, and in PBEsol unless another came close there, so a higher one may be the true one. Only the nearest neighbours are listed, so longer bonds may be left out.", "The remaining notes are on the crystal's structure and ground state.", "The ground state's band edges weren't searched for again with spin–orbit coupling, so its gap with that may be too wide. The ground state's two gaps alone don't show whether spin–orbit coupling has inverted the bands.", "r²SCAN puts Cu's and Ag's filled d levels too high, so such a compound's gap is typically 0.6 to 1.1 eV too narrow, and can close.", "With spin–orbit coupling a gap in r²SCAN is usually too narrow, unless the bands are inverted, so it needn't be nearer the real one than the gap without."], "caution": "Some of these results are doubtful; see the notes after them.", "structure": {"cell": {"a": 4.951, "b": 7.755, "c": 12.642}, "sites": [["Bi", "4a", 0.0901, 0.1191, 0.1307], ["Cu", "4a", 0.0226, 0.119, 0.4389], ["Pt", "4a", 0.0049, 0.6324, 0.7496], ["S", "4a", 0.2342, 0.6357, 0.9127], ["S", "4a", 0.2392, 0.1266, 0.9109], ["S", "4a", 0.2379, 0.3809, 0.704]], "relaxed_in": "r²SCAN", "starting_structure": "a calculated one from the Materials Project"}, "values": {"host_band_gap_eV": 1.28, "stable_charges": null, "transition_levels": [{"charges": "+1/-1", "above_valence_band_eV": null, "below_conduction_band_eV": null}, {"charges": "-1/-3", "above_valence_band_eV": null, "below_conduction_band_eV": null}]}, "ground_state": {"method": "r²SCAN", "program": "our DFT code", "energy_above_hull_meV_per_atom": 0, "magnetic_order": "none"}, "notes_on_the_results": {"notes": ["VASP then ran HSE06 on four of the defect's structures and on the perfect cell, with the atoms held. Those are the states that were stable in r²SCAN or might become so, and the hybrid hasn't tested any other charge. The valence-band top is the perfect cell's highest level, moved by r²SCAN's step from its k-point to the true top, and the gap of 1.3 eV is HSE06's by our DFT code. These values leave out spin–orbit coupling, which narrows the ground state's gap by 0.21 eV.", "As the Fermi level rises through the gap, the defect's charge seems to go from +1 to −1, then −3. (+1/−1) isn't settled: at a charge of 0, a further hole may well be held like the one before it, but this method can't show by how much. Whatever that state's energy, the charges +1 and −1 cross 0.25 eV above the valence-band top and 1.03 eV below the conduction-band bottom, so the acceptor level is at least that deep. The charge of +1 may not be stable at all, since the state at a charge of 0 may lie lower. (−1/−3) isn't settled: at a charge of −2, the search for a trapped hole found only one that has at most a quarter of its orbital on any one atom, and whose depth this method can't give. Such a carrier can still be a small polaron that one atom shares with its neighbours. By r²SCAN or r²SCAN+rVV10, with the self-interaction taken out, most that we examined had over two thirds of their orbital on seven atoms. Whatever that state's energy, the charges −1 and −3 cross 0.71 eV above the valence-band top and 0.57 eV below the conduction-band bottom. The charge of −1 may not be stable at all, since the state at a charge of −2 may lie lower.", "Counting from the valence-band top, the study from r²SCAN's energies, in the same gap, has (+1/−1) unsettled at 0.31 eV; (−1/−3) unsettled at 0.59 eV. Not all of that study's levels are settled.", "At a charge of −3, its 4 nearest S (at first 2.68 to 2.88 Å away) move about 0.1 Å inwards, and its 2 nearest Pt (at first 3.16 to 3.21 Å away) move about 0.05 Å outwards. At a charge of −1, with two unpaired electrons and 59% of the atoms' spin on two S and two Cu, its 4 nearest S (at first 2.68 to 2.88 Å away) move about 0.05 Å inwards, and its 2 nearest Pt (at first 3.16 to 3.21 Å away) move about 0.05 Å outwards. At a charge of +1, one S atom nearby moves 2.3 Å, into the empty site, and then has 2 S at 2.12 to 2.17 Å.", "These further numbers aren't settled. By HSE06's own states, at +1, 0, −1 and −3, (0/−1) lies 0.24 eV inside the valence band."]}, "run_times": {"this_property": ["Our DFT code, r²SCAN single point (24 atoms, 24 k-points): 28 s on 4 vCPUs (AMD EPYC).", "Our DFT code, HSE06 single point with band energies (24 atoms, 54 k-points, bands at 7 k-points): 7.6 min on 32 vCPUs (AMD EPYC).", "Our DFT code, r²SCAN single point with band energies (24 atoms, 48 k-points, bands at 4 k-points): 53 s on 4 vCPUs (AMD EPYC).", "Our DFT code, r²SCAN DFPT Γ-point phonons, permittivity and Born charges with their ground state (24 atoms, 96 k-points, 288-point k-mesh for the density and further k-points of its own for the field's response): 14 min on 16 vCPUs (AMD EPYC).", "pydefect, finite-size charge corrections, 46 runs: 2 to 6 s each on 4 vCPUs, summing to 2.3 min.", "Its runs, timed or not, include those on the perfect crystal, and the semilocal search for the defect's structures."]}}